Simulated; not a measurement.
{"formula": "Ta2NbRh", "space_group": "P4/mmm", "property": "optical response and colour of a metal", "method": {"name": "r²SCAN", "program": "dft", "known_error": "In our tests on 21 metals, its reflectance near 633 nm missed the measured one by 4 percentage points in the median, but by 19 to 28 in copper, TiN and AuAl₂, and in an earlier test by 38 in VN."}, "notes": ["The spectrum is that of independent particles, without local fields or spin–orbit coupling. The free electrons' damping isn't calculated, but taken as 0.1 eV. The transitions between bands are smeared by 0.1 eV, and their lifetimes, which would smooth peaks and dips, are left out.", "A reflectance is a flat surface's at normal incidence, and the colour is that of its mirror reflection in daylight. They and ε are means over polarisations. The film is free-standing and has that mean ε, and the sunlight is AM1.5G. The sphere is far smaller than the wavelength, and a value for a range is a mean over photon energy.", "The lowest plasmon is taken as the first energy at which ε₁ rises through zero with an ε₂ under 2, or under 5 if that zero is sharp. The strongest peak of energy loss can lie far higher. Over 8 eV ε₁ often grazes zero, so the plasmon can be many eV wide, and another zero could have counted. Its energy hasn't been tested against measurement."], "structure": {"cell": {"a": 3.252, "c": 6.388}, "sites": [["Ta", "2g", 0, 0, 0.2526], ["Nb", "1c", 0.5, 0.5, 0], ["Rh", "1d", 0.5, 0.5, 0.5]], "relaxed_in": "r²SCAN", "starting_structure": "a calculated one from the Open Quantum Materials Database"}, "values": {"unscreened_plasma_energy_of_free_electrons_eV": 5.25, "least_unscreened_plasma_energy_over_polarisations_eV": 4.37, "polarisation_of_plasmon_and_onset": "across c", "lowest_plasmon_eV": 21.98, "interband_onset_eV": null, "reflectance_percent": {"450 nm": 56, "550 nm": 63, "633 nm": 65, "650 nm": 66}, "permittivity_at_633_nm": {"ε1": -8.8, "ε2": 27}, "interband_ε2": {"0.5 eV": 66, "0.75 eV": 74, "1 eV": 58, "1.25 eV": 48, "1.5 eV": 41, "2 eV": 27, "3 eV": 15, "5 eV": 15}, "plasmonic_quality_−ε1/ε2_at_633_nm": 0.32, "colour_CIELAB": {"L*": 83, "a*": 0, "b*": 6, "C*": 6}, "sunlight_absorbed_by_an_opaque_piece_percent": 34, "daylight_through_a_10_nm_film_percent": 18, "width_of_hyperbolic_range_eV": 0.0, "absorption_of_a_small_sphere_in_water_um2_per_um3": {"400 to 700 nm": 13, "700 to 1350 nm": 3.1}, "mean_interband_ε2_from_800_to_2500_nm": 58}, "ground_state": {"method": "r²SCAN", "program": "dft", "energy_above_hull_meV_per_atom": 67, "magnetic_order": "none"}, "notes_on_the_results": {"notes": ["The free electrons' plasma energy is 5.25 eV (5.6 across c and 4.4 along c). The plasmon is given for light polarised across c, where the crystal conducts best. That polarisation's ε₁ first rises through zero at 3.73 eV, but with an ε₂ of 14 that is too damped to count as a plasmon. The lowest zero that is sharp, or has little loss, is the plasmon at 21.98 eV.", "For light polarised across c, the ε₂ of the transitions between bands is already over 1 at 0.3 eV, the lowest energy that is looked at, so no onset is given. A clear window, in which it stays under 1 just above the plasmon, is looked for only where the plasmon lies under 5 eV.", "The absorption of a small sphere of it in water has no strong, clear peak between 0.5 and 5 eV, but rises to 36 μm² per μm³ by 5 eV. The sphere's plasmon needs ε₁ near −3.5 and a small ε₂.", "From 2.71 eV to 3.73 eV, ε₁ is negative for one polarisation and positive for another, and that is the widest of several such stretches. But to count as hyperbolic it has to be larger in size than ε₂ in both, and no such range is 0.05 eV wide. Within that stretch it comes nearest at 2.96 eV, where ε is −3.6 + 14i across c and 2.7 + 17i along c.", "The remaining notes are on the crystal's structure and ground state.", "Another structure of this formula, one from OQMD in space group Ama2, lies 66 meV per atom below the crystal."]}, "run_times": {"this_property": ["r²SCAN single point with independent-particle optics (4 atoms, 968 k-points, 484-point k-mesh for the optics, 71 bands, k·p interpolation between the k-points): 37 s on 4 vCPUs (Intel Xeon)."]}}